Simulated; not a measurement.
{"formula": "La(HCO2)3", "space_group": "R3m", "property": "dielectric response", "method": {"name": "r²SCAN perturbation theory, at 0 K", "program": "dft"}, "notes": ["Harmonic stretches of bonds to H lie several per cent above the real ones.", "Any group that turns in the real crystal, and would add to the static permittivity, is held here in one orientation.", "The indices and the reflectance, at normal incidence, hold well below the gap and above the vibrations, and the polarisability is by Clausius and Mossotti's relation. A single permittivity is a mean over directions, and the single index and the reflectance follow from the mean electronic permittivity. The principal indices are listed lowest first, and the birefringence is their spread.", "Tensors have x along a and y in the plane of a and b, and a Born tensor is that of the atom at its site's listed position, with a row for each direction of the field. An element's sites are numbered in the structure's order.", "The listed frequencies are harmonic, at Γ and transverse, with each degenerate set given once. Stability away from Γ wasn't calculated.", "The static permittivity is for a cell that keeps its shape, so it leaves out any part from a piezoelectric strain.", "The remaining notes are on the crystal's structure and ground state.", "The gap in r²SCAN is typically 20 to 30% too narrow, by our tests."], "structure": {"cell": {"a": 10.729, "c": 4.171}, "sites": [["La", "3a", 0, 0, 0], ["H", "9b", 0.1616, 0.8384, 0.4569], ["C", "9b", 0.1805, 0.8195, 0.2071], ["O", "9b", 0.135, 0.865, 0.9861], ["O", "9b", 0.248, 0.752, 0.1638]], "relaxed_in": "r²SCAN", "starting_structure": "a calculated one from the Materials Project"}, "values": {"static_permittivity": 7.47, "electronic_permittivity": 2.91, "ionic_permittivity": 4.56, "refractive_index": 1.71, "principal_refractive_indices": [1.693, 1.711, 1.711], "birefringence": 0.018, "reflectance_below_the_gap": 0.068, "electronic_polarisability_Å3_per_formula_unit": 12.9, "static_permittivity_tensor": [[8.11, 0, 0], [0, 8.11, 0], [0, 0, 6.18]], "electronic_permittivity_tensor": [[2.93, 0, 0], [0, 2.93, 0], [0, 0, 2.87]], "born_charges_e": [{"site": "La", "mean": 4.35, "tensor": [[4.44, 0, 0], [0, 4.44, 0], [0, 0, 4.16]]}, {"site": "H", "mean": 0.09, "tensor": [[0.05, 0.07, -0.01], [0.07, 0.13, 0.01], [0, 0, 0.08]]}, {"site": "C", "mean": 1.6, "tensor": [[2.53, -1.28, 0.78], [-1.28, 1.06, -0.45], [0.51, -0.29, 1.22]]}, {"site": "O1", "mean": -1.51, "tensor": [[-2.06, 0.85, -0.97], [0.85, -1.08, 0.56], [-0.43, 0.25, -1.4]]}, {"site": "O2", "mean": -1.63, "tensor": [[-2.34, 0.94, 0.21], [0.94, -1.26, -0.12], [-0.23, 0.13, -1.28]]}], "infrared_active_frequencies_cm-1": [115, 152, 159, 172, 216, 236, 238, 262, 262, 778, 778, 1097, 1377, 1381, 1424, 1443, 1592, 1593, 3021, 3022], "permittivity_that_each_adds": [0.45, 0.17, 0.83, 0.1, 2.43, 0.1, 0.01, 0.09, 0.02, 0.0, 0.04, 0.0, 0.01, 0.02, 0.01, 0.04, 0.21, 0.02, 0.0, 0.0], "other_optical_frequencies_cm-1": [116, 188, 267, 1087], "highest_polar_longitudinal_frequency_cm-1": 3022}, "ground_state": {"method": "r²SCAN", "program": "dft", "energy_above_hull_meV_per_atom": 123, "magnetic_order": "none"}, "notes_on_the_results": {"notes": ["Of the 4.56 that the ions add to the mean permittivity, 2.43 comes from the vibration at 216 cm⁻¹ (kinetic energy 53% O, 24% La and 14% C), 0.83 from that at 159 cm⁻¹ (45% La, 39% O and 15% C) and 0.45 from that at 115 cm⁻¹ (62% O, 21% C and 14% La). The polar vibrations' mean frequency, weighted by what each adds and taken over inverse squares, is 185 cm⁻¹.", "The lowest optical vibration's kinetic energy is 62% O, 21% C and 14% La, and the highest one's 92% H."], "on_the_method": {"known_error": "In our tests against measurements, in r²SCAN, electronic permittivities of main-group and closed-shell compounds were typically 4% too high (65 crystals), and static ones under 20 were 4% off (85, mostly measured at room temperature), but no tested crystal was molecular or hydrogen-bonded."}}, "run_times": {"this_property": ["r²SCAN DFPT Γ-point phonons, permittivity and Born charges with their ground state (13 atoms, 112 k-points, further k-points of its own for the field's response): 29 s on 16 vCPUs (Intel Xeon)."]}}